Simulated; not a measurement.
{"step": "CH3CH(CH3)NCH2* → CH3CH(CH3)NCH* + H*", "face": "NiSi(111)", "about": "Part of a network of reactions for the thermal atomic layer deposition of NiSi on itself. The slab was cut from the crystal at rev-vdW-DF2's lattice (a = 5.156, b = 3.364, c = 5.600 Å), and is 8.2 Å thick, with its lowest 57% of atoms held and Ni and Si outermost. In rev-vdW-DF2 it had the lowest surface energy, by only 1 to 3%, of 39 endings of 9 low-index faces that aren't polar, each in its smallest cell, at chemical potentials midway between those of the film's equilibria with its two neighbouring solids. In rev-vdW-DF2's tests of this slab with Cl, CO and an adatom, a finer k-mesh than the energies' moved an energy of adsorption by up to 0.01 eV (0.8%), a wider cell (where the site was the same) by 0.009 eV (0.7%), and more held layers by 0.03 eV (2.3%), where the percentages are of those energies' mean size.", "method": "Plane-wave PAW DFT in our DFT code. rev-vdW-DF2 made the structures and vibrations, from starts that learned potentials proposed, and r²SCAN+rVV10, optB88-vdW and RPBE are single points on those structures. optB88-vdW is close kin to rev-vdW-DF2, so their agreement shows little, and RPBE has no dispersion, so it binds large fragments too weakly. A star marks what is adsorbed. Each fragment is alone in its cell on a clean face, where a film that grows is crowded and rough. Energies are electronic, with no zero-point energy unless they say so. The slab is Ni42Si48, with its lowest 51 atoms held, in a cell of 1.16 nm² by 25 Å, with a dipole correction. Its k-mesh is 2×2 shifted for structures and 3×3 shifted for energies, which are extrapolated from a Gaussian smearing of 0.2 eV. Each energy had a search for lower electronic states. rev-vdW-DF2's also tested for a magnet, and the other methods have spin only where it found one. Wavenumbers are with the slab held still, so by the reduced mass the stretch of a bond to one of its atoms is too low, by up to about half where that atom is much the lighter. Reactants and products are each at their lowest found, and apart, from runs that aren't among those timed here. Free molecules and solids were relaxed in rev-vdW-DF2 too, in cells and meshes of their own, and each method has one cutoff for them and the slab. Atoms count as bonded within 1.22 times the sum of their covalent radii plus 0.1 Å, and hollows of different stacking aren't told apart.", "search": "The learned potential PET-MAD began 18 scans and 40 guesses with the bonds half made, and refined the lowest, which it also tried at 24 other places. Another learned potential climbed from 32 copies of the lowest tops. DFT tried 4 of the lowest paths, and a lower one may exist. Moves between sites and conformers are taken to be faster than the step. One calculator jumped between all these structures, which is the likely cause of any warning on its trajectory's energy.", "known_errors": ["Against 15 barriers of small molecules on Ru, Rh, Ir and NiAl, derived from measurements (three are those of functionals that match molecular beams, one of them RPBE), the mean absolute error was 0.41 eV (46% of the mean size) in rev-vdW-DF2, 0.50 (55%) in r²SCAN+rVV10, 0.35 (39%) in optB88-vdW and 0.16 (18%) in RPBE. On average rev-vdW-DF2 put the 7 from the gas 0.56 eV (77%) too low, the 5 splittings on the surface 0.29 eV (31%) too low and the 3 recombinations 0.28 eV (22%) too high. In rev-vdW-DF2, 29 differences between them of over 0.2 eV (0.87 on average) were 58% off, and 86% had the right sign. So rev-vdW-DF2 missed our pass mark (0.2 eV and 25%, with differences under 50% off and 85% right in sign). RPBE met it. Trends between faces are barely tested. No measured case had a halogen, a precursor or a large ligand, or was on Mo or a silicide.", "A random 162 steps were searched again on PET-MAD alone, about three times as hard and from another seed. In rev-vdW-DF2 its top was over 0.1 eV lower (about 14% of a typical barrier) in 24, and that much higher in 11. Only 10 of the lower ones were converged saddles that lead to the products, and those were at most 0.5 eV lower.", "As a test of the program alone, VASP made r²SCAN+rVV10 single points on the same structures for 1099 steps of smaller fragments without spin. Its barriers differed from our DFT code's by a mean 0.004 eV (0.6% of their mean size), and by at most 0.03."], "outcome": "The top is a saddle that was converged on DFT's forces, with a negative curvature along its mode. DFT relaxations from its two sides gave the structures before and after it. Those could stop at 0.05 eV/Å, so either may be a shelf and no true minimum.", "top_above_the_reactants_eV": {"rev-vdW-DF2": 0.8, "r²SCAN+rVV10": 0.82, "optB88-vdW": 0.81, "RPBE": 0.65, "range": "0.17 eV, 22% of their mean size (0.02 eV without RPBE)"}, "top_above_the_free_molecule_eV": {"rev-vdW-DF2": -1.7, "r²SCAN+rVV10": -2.01, "optB88-vdW": -1.7, "RPBE": -0.63, "range": "1.38 eV, 91% of their mean size (0.31 eV without RPBE)", "signs": "agree"}, "reaction_energy_eV": {"rev-vdW-DF2": 0.11, "r²SCAN+rVV10": 0.03, "optB88-vdW": 0.08, "RPBE": 0.02, "range": "0.09 eV, of values near zero (0.08 eV without RPBE)", "signs": "too near zero to tell"}, "rates": {"about": "By transition-state theory, at kT/h over the highest in free energy of the top and the two sides, with no tunnelling, diffusion or count of equivalent paths. Where two fragments meet, a constant is per site, and is to be multiplied by both coverages. The adsorbate's atoms vibrate harmonically on a rigid slab, with imaginary modes and those under 50 cm⁻¹ raised to that, which understates the entropy of what is loosely bound.", "°C": [200, 300, 400], "forward": {"rev-vdW-DF2_zero_point_change_to_the_top_eV": -0.16, "rev-vdW-DF2_prefactor_over_the_top_at_300_°C_per_s": "1.8e+13", "log10_rate_constant_per_s": {"rev-vdW-DF2": [6.3, 7.6, 8.5], "r²SCAN+rVV10": [6.2, 7.5, 8.4], "optB88-vdW": [6.2, 7.5, 8.4], "RPBE": [7.9, 8.9, 9.6], "range": [1.7, 1.4, 1.2], "range_without_RPBE": [0.1, 0.1, 0.1]}}, "backward": {"rev-vdW-DF2_zero_point_change_to_the_top_eV": -0.03, "rev-vdW-DF2_prefactor_over_the_top_at_300_°C_per_s": "9.4e+12", "log10_rate_constant_per_s": {"rev-vdW-DF2": [5.9, 7.1, 8.0], "r²SCAN+rVV10": [4.9, 6.3, 7.3], "optB88-vdW": [5.5, 6.8, 7.8], "RPBE": [6.6, 7.7, 8.5], "range": [1.7, 1.4, 1.2], "range_without_RPBE": [1.0, 0.8, 0.7]}}, "from_the_gas": {"about": "Of an ideal gas that is trapped at every collision, and then either leaves or takes this step, on 15 sites a nm².", "collisions_per_site_and_s_at_10_Pa": [9600.0, 8700.0, 8000.0], "log10_chance_per_collision": {"rev-vdW-DF2": [0.0, 0.0, 0.0], "r²SCAN+rVV10": [0.0, 0.0, 0.0], "optB88-vdW": [0.0, 0.0, 0.0], "RPBE": [0.0, -0.1, -0.3], "range": [0.0, 0.1, 0.3], "range_without_RPBE": [0.0, 0.0, 0.0]}}}, "in_rev-vdW-DF2": {"apart": {"CH3CH(CH3)NCH2*": "C to 1 Si; N to 2 Si", "CH3CH(CH3)NCH*": "C to 2 Si; N to 1 Si", "H*": "H to 1 Si"}, "along_the_path": {"before": {"eV_against_the_top_on_the_structures_mesh": -0.51, "parting_C1–H2_Å": 1.11, "bonded": "C to 1 Si; N to 1 Si"}, "top": {"eV_against_the_top_on_the_structures_mesh": 0.0, "parting_C1–H2_Å": 1.54, "bonded": "C to 1 Si; H to 1 Si; N to 1 Si"}, "after": {"eV_against_the_top_on_the_structures_mesh": -0.22, "parting_C1–H2_Å": 2.46, "bonded": "C to 1 Si; H to 1 Si; N to 1 Si"}}, "at_the_top": {"bonds_to_the_slab_Å": {"C1–Si(s)": [1.93], "H2–Si(s)": [1.67], "N4–Si(s)": [1.81]}, "own_bonds_Å": {"C1–N4": 1.35, "N4–C5": 1.49, "C5–C7": 1.53, "C5–C11": 1.53}, "bader_charge_e": -1.42, "bader_charges_e": {"C1": -0.12, "N4": -1.41, "C5": 0.33, "C7": 0.02, "C11": 0.03}, "work_function_eV": {"clean": 4.92, "with_it": 4.1}, "largest_move_of_a_slab_atom_Å": 0.37, "wavenumbers_cm-1": "748i 36 61 93 174 209 230 249 328 389 405 496 539 684 800 826 906 911 926 944 1087 1112 1154 1209 1243 1305 1338 1350 1369 1403 1431 1433 1446 1453 2919 2935 2939 2989 3003 3008 3014 3018", "structure_Å": "C1 0.00 0.00 1.41; H2 0.13 -1.50 1.08; H3 -0.56 -0.12 2.35; N4 1.25 0.52 1.51; C5 1.94 0.64 2.82; H6 2.96 0.98 2.57; C7 2.04 -0.71 3.53; H8 2.64 -0.61 4.45; H9 1.04 -1.08 3.82; H10 2.51 -1.46 2.88; C11 1.27 1.72 3.67; H12 0.24 1.44 3.94; H13 1.83 1.88 4.60; H14 1.23 2.67 3.12; Si(s) -0.96 0.20 -0.24; Si(s) 0.75 -2.26 -0.26; Si(s) 2.15 0.68 -0.04"}}, "notes": ["No barrier was sought between the gas and its adsorbed state."], "run_times": ["a search for a fragment's poses with the learned potential PET-MAD (104 atoms): 579 s on 16 vCPUs (AMD EPYC).", "a search for a step's saddles with the learned potential PET-MAD (104 atoms): 1,023 s on 16 vCPUs (AMD EPYC).", "rev-vdW-DF2 search for a saddle and its ends in our DFT code, with the learned potential PET-MAD choosing the steps, 2 runs (104 atoms): 447 to 688 s each on 16 vCPUs (AMD EPYC).", "rev-vdW-DF2 relaxation of a slab in our DFT code (90 atoms): 40 s on 16 vCPUs (AMD EPYC).", "rev-vdW-DF2 single point on a slab in our DFT code, with a search for lower electronic states, 3 runs (90 to 104 atoms): 27 to 283 s each on 16 vCPUs (AMD EPYC).", "r²SCAN+rVV10 single point on a slab in our DFT code, with a search for lower electronic states, 2 runs (90 to 104 atoms): 126 to 252 s each on 16 vCPUs (AMD EPYC, Intel Xeon).", "optB88-vdW single point on a slab in our DFT code, with a search for lower electronic states, 2 runs (90 to 104 atoms): 44 to 64 s each on 16 vCPUs (AMD EPYC).", "RPBE single point on a slab in our DFT code, with a search for lower electronic states, 2 runs (90 to 104 atoms): 29 to 61 s each on 16 vCPUs (AMD EPYC, Intel Xeon).", "searches for saddles and their ends with a learned potential, and not DFT (104 atoms): 19 s on one shared H100.", "rev-vdW-DF2 force constants of an adsorbate by finite differences in our DFT code, 3 runs (104 atoms): 486 to 619 s each on 16 vCPUs (AMD EPYC)."]}